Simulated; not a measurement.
{"formula": "YCrS3", "space_group": "Pnma", "property": "band gap and magnetic moments under pressure", "method": {"name": "r²SCAN, from cells of slightly less and more volume with the shape and atoms relaxed, at 0 K", "program": "dft", "known_error": "In our tests of r²SCAN on nine mostly stiff crystals without moments, the gap's dE/d ln V was on average 1.0 eV from the measured one and its dE/dP 7 meV per GPa, though a soft crystal's error per GPa can be many times that, and those tests say nothing of a magnet's slopes."}, "notes": ["The remaining notes are on the crystal's structure and ground state.", "r²SCAN can choose the wrong magnetic order, or give one to a crystal that really has none."], "caution": "Some of these results are doubtful; see the notes after them.", "structure": {"cell": {"a": 7.621, "b": 3.707, "c": 12.871}, "sites": [["Y", "4c", 0.0897, 0.25, 0.1717], ["Cr", "4c", 0.3443, 0.25, 0.9502], ["S", "4c", 0.1929, 0.25, 0.7891], ["S", "4c", 0.3416, 0.25, 0.5079], ["S", "4c", 0.4852, 0.25, 0.1132]], "relaxed_in": "r²SCAN", "starting_structure": "a guess, made by putting other elements into another crystal's structure, and relaxing or resizing it with learned potentials"}, "values": {"gap_slope_with_pressure_meV_per_GPa": null, "gap_slope_with_log_volume_eV": null, "least_direct_gap_slope_with_log_volume_eV": null, "log_moment_slope_with_log_volume": 0.27, "hydrostatic_bulk_modulus_GPa": 88.5}, "ground_state": {"method": "r²SCAN", "program": "dft", "energy_above_hull_meV_per_atom": 32, "band_gap_eV": 0.71, "magnetic_order": "antiferromagnetic"}, "notes_on_the_results": {"notes": ["With 2% less and more volume (steps of 0.02 in ln V), and the shape and atoms relaxed, in the same magnetic order, the pressure changes by +1.93 and −1.61 GPa, which is a bulk modulus of 88.5 GPa. Each 1% of volume changes a by 0.61%, b by 0.24% and c by 0.14%.", "The r²SCAN gap changes by +10 meV when squeezed and by −20 meV when stretched. Those make no single slope. The squeezed side alone gives a dE/d ln V of −0.51 eV and the stretched side −1.02, and neither counts as a result.", "The least direct gap changes by +10 meV when squeezed and by −20 meV when stretched. Those make no single slope. The squeezed side alone gives a dE/d ln V of −0.51 eV and the stretched side −1.02, and neither counts as a result.", "The integral of the spin density's size, which is 0.68 μB per atom, changes by −0.57% when squeezed and by +0.51% when stretched, so d ln m/d ln V is 0.27.", "The remaining notes are on the crystal's structure and ground state.", "Without a U, the gap in r²SCAN of a compound with moments on an open d shell can be several times too narrow."]}, "run_times": {"this_property": ["r²SCAN relaxation in a fixed cell, 8 runs (20 atoms, 112 k-points, spin-polarised): from 31 s (3 steps) to 56 s (4 steps) on 16 vCPUs (AMD EPYC), summing to 5.7 min.", "r²SCAN single point with band energies, 3 runs (20 atoms, 112 k-points, bands at 39 k-points, spin-polarised): 25 to 31 s each on 16 vCPUs (AMD EPYC), summing to 83 s.", "Together these used 1.9 vCPU-hours."]}}